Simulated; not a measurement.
{"formula": "Zr2TiN", "space_group": "Immm", "property": "barrier to an atom's migration", "of": {"atom": "N", "mechanism": "vacancy", "path": "the easiest that leads in all three directions"}, "method": {"name": "r²SCAN in a supercell, on paths from nudged elastic bands in the learned potential PET-MAD", "program": "The DFT code, with UPET 0.3.1 and ASE 3.30 for the paths", "known_error": ""}, "notes": ["The barrier is the least energy, above the lowest form of one isolated vacancy, at which the hops that were found join into one network in three directions. The energy to make the vacancy, its binding to other defects, and zero-point motion are left out.", "The supercell has 60 atoms and repeats every 10.0 Å, with the crystal's lattice held. The vacancy is neutral, since the crystal is a metal.", "The potential's own figures and the size corrections come from structures that the learned potential PET-MAD relaxed and DFT didn't. The potential was trained on r²SCAN.", "Each energy has its own size correction, for the strain between the defect and its periodic copies, which the potential finds in a cell of 300 atoms.", "The search follows a limited number of forms and hops, and can miss a lower path.", "Fixed settings of the search for hops, unless a run says otherwise: BFGS relaxes the defect's forms to 0.015 eV/Å or for 150 steps, whichever comes first. Each hop is first relaxed halfway along, in up to 5 of the roomiest ways past the atoms in between. Only hops that may bear on a barrier, and a few more, get a band, by one of those ways. Another way gets one only if its middle lies below that band's top, so a lower way can be missed. A band starts with 5 to 9 images between its ends, and has springs of 1 eV/Å² and the improved tangent. FIRE moves it to 0.3 eV/Å or for 25 steps, and then, with its top image climbing and looser limits for the others, to 0.04 eV/Å or for 80 steps. A band that passes a resting place is split there. A top image that hasn't settled is then moved on its own, by BFGS. A hop is given up if its ends relax to other places, if over 0.12 eV/Å is left on its top image, or if an atom jumps over 2.2 Å between images. In a larger cell BFGS relaxes each form and saddle to 0.01 eV/Å or for 110 steps, with a saddle kept from moving along its unstable mode, or along its band if none is found. It counts as lost there if its fastest atom's distance to one of its 4 nearest neighbours changes by over 0.3 Å. Any band still running 120 minutes into the search is stopped, and so is any relaxation at 180 minutes.", "Fixed settings of the denser bands in PET-MAD: up to 12 hops that still have no saddle, and may decide the easiest path or the barrier that was asked for, get such bands from two starts, and keep the lower. Those have 7 to 35 images between their ends, whatever number the run has set, and springs of 5 eV/Å². FIRE moves them whole for up to 250 steps, and only then do their top images climb, by BFGS. They are given up 220 minutes into the search, and in this potential the search's other two limits on time are 180 minutes longer than usual.", "Fixed settings of DFT's correction of a hop: it takes up to 10 quasi-Newton steps, which start from the potential's force constants and move no atom over 0.2 Å. They end once the next is predicted to change the energy by under 0.02 eV, or 0.06 after the last that is allowed, and that change is added. A saddle whose first forces reach 0.15 eV/Å (rms) is also tested by a step off it, if any step is left."], "caution": "Some of these results are doubtful; see the notes after them.", "structure": {"cell": {"a": 3.326, "b": 4.084, "c": 9.965}, "sites": [["Zr", "4i", 0, 0, 0.3471], ["Ti", "2a", 0, 0, 0], ["N", "2d", 0.5, 0, 0.5]], "relaxed_in": "r²SCAN", "starting_structure": "a calculated one from the Alexandria database"}, "values": {"barrier_in_all_three_directions_eV": 2.55, "hops_calculated_in_DFT": [{"between": "two N sites", "length_Å": 5.64, "direction": "along ⟨111⟩", "saddle_above_the_lowest_form_eV": 2.55}], "neighbours_of_the_moving_atom": {"at_the_limiting_saddle": "2 Zr at 2.06 Å and 2 Ti at 2.16 Å", "nearest_other_atom_there": "Zr at 2.77 Å", "nearest_Zr_there_had_they_not_moved": "1.66 to 1.70 Å", "nearest_Zr_when_it_is_on_its_lattice_site": "4 at 2.26 Å"}, "size_correction_in_the_barrier_eV": 0.03, "by_the_learned_potential_alone": {"barrier_in_all_three_directions_eV": 2.12, "energies_along_the_limiting_hop_without_size_correction_eV": [0.0, 0.29, 1.42, 2.07, 1.65, 1.44, 1.67, 1.89, 1.77, 1.65, 1.52, 1.18, 0.94, 0.83, 0.81, 0.83, 0.85, 0.81, 0.85, 1.03, 1.47, 1.74, 1.42, 0.71, 0.32, 0.21, 0.19, 0.32, 0.85, 1.69, 2.02, 1.77, 1.48, 2.09, 1.85, 0.52, 0.0], "limiting_hop_bows_by_Å": 1.5}}, "ground_state": {"method": "r²SCAN", "program": "dft", "energy_above_hull_meV_per_atom": 31, "magnetic_order": "none"}, "notes_on_the_results": {"notes": ["The path passes a resting place that DFT didn't calculate, and that the potential, on a structure that it alone relaxed, puts within 0.19 eV of the lowest form. If DFT had it lower than that form, the barrier would be higher by the difference.", "In the potential, and before any correction for the cell's size, the limiting hop has a resting place on the way, 1.90 eV below the saddle.", "On the potential's vacancy and saddle, r²SCAN found forces of 0.18 eV/Å (rms). Relaxing them in r²SCAN moved atoms by up to 0.20 Å. That took 1 step for the vacancy and 2 steps for the saddle.", "Of 4 candidate hops, the potential has a finished band for each. With no correction for the cell's size, it has the limiting hop's top at 2.09 eV. The lowest hops that this calculation left to the potential are one of 4.08 Å along b, with its top at 2.09 eV; one of 3.33 Å along a, at 2.68 eV; one of 5.27 Å along ⟨110⟩, at 3.28 eV.", "The easiest path, which crosses the crystal along b, takes 2.51 eV, by a calculation that rests partly on structures which only the potential relaxed.", "In the supercell the potential has 2.09 eV for the saddle that limits its own easiest path, and on the same structures, with no atom moved, a second potential, PET-OMat, has 1.96 eV."]}, "run_times": {"this_property": ["The learned potential PET-MAD, relaxations and nudged elastic bands for a vacancy's hops, then single points of the smaller cell in PET-OMat (59 atoms, at least 4 paths, minima and saddles relaxed again with 299 atoms): 2.3 h on 16 vCPUs (AMD EPYC).", "The learned potential PET-MAD, finite-difference Hessian to precondition DFT's steps, 2 runs (59 atoms): 55 to 65 s each on 4 vCPUs (AMD EPYC).", "r²SCAN single point, 6 runs (59 atoms, 72 k-points): 38 s to 2.8 min each on 16 vCPUs, summing to 9.3 min.", "Together these used 39 vCPU-hours."]}}